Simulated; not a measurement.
{"formula": "Y3Pt4Ga2", "space_group": "C2/m", "property": "electric field gradients and quadrupole couplings", "method": {"name": "r²SCAN", "program": "dft", "known_error": "These runs use's own PAW data, which differ from the ground state's."}, "notes": ["The gradients are for atoms at rest. Vzz is the tensor's principal value of largest size. A coupling is the size of eQVzz/h, for the isotope's tabulated quadrupole moment Q (Stone, IAEA, INDC(NDS)-0833, 2021). A site's number counts its element's sites in the structure's order.", "Spin–orbit coupling is left out, which can move the gradients at and beside Pt. In our tests it moved some heavy elements' by next to nothing, and Bi's in Bi₂Se₃ by over half."], "caution": "Some of these results are doubtful; see the notes after them.", "structure": {"cell": {"a": 10.621, "b": 4.315, "c": 8.6, "beta": 114.71}, "sites": [["Y", "2a", 0, 0, 0], ["Y", "4i", 0.3603, 0, 0.3067], ["Pt", "4i", 0.0844, 0, 0.4108], ["Pt", "4i", 0.2837, 0, 0.9271], ["Ga", "4i", 0.3398, 0, 0.6712]], "relaxed_in": "r²SCAN", "starting_structure": "a calculated one from the Alexandria database"}, "values": {"sites": {"Y1": {"Vzz_1e21_V_per_m2": -4.02, "asymmetry": 0.28}, "Y2": {"Vzz_1e21_V_per_m2": 4.3, "asymmetry": 0.15}, "Pt1": {"Vzz_1e21_V_per_m2": 27.0, "asymmetry": 0.26, "Vzz_axis": "towards a neighbouring Ga"}, "Pt2": {"Vzz_1e21_V_per_m2": 33.8, "asymmetry": 0.49, "Vzz_axis": "at 80° to its shortest bond (to Ga)"}, "Ga": {"Vzz_1e21_V_per_m2": 9.85, "asymmetry": 0.19, "isotope": "69Ga", "quadrupole_coupling_size_MHz": 40.7, "highest_NQR_line_MHz": 20.5}}}, "ground_state": {"method": "r²SCAN", "program": "dft", "energy_above_hull_meV_per_atom": 27, "magnetic_order": "none"}, "notes_on_the_results": {"notes": ["By Löwdin's projections in the DFT code, Pt1's d orbitals hold 9.02 electrons, and dxy + dx²−y² − (dxz + dyz)/2 − dz² is −0.03, with z along the axis of Vzz; Pt2's d orbitals hold 9.06 electrons, and dxy + dx²−y² − (dxz + dyz)/2 − dz² is −0.07, with z along the axis of Vzz. These counts move charge from anions to cations, so they compare only between sites with like neighbours, and to about 0.03 electron. A positive imbalance makes Vzz more positive, but uneven p orbitals, which aren't counted, often outweigh it.", "The gradient at Pt1 and Pt2 is what is left of large parts that cancel.", "At Y1, Y2 and Ga, a coarser mesh of k-points may change the gradient by up to a quarter, or by 0.04 × 10²¹ V/m² where it is small.", "We haven't compared a gradient at Pt1 and Pt2 with measurement, so the known error doesn't cover it."]}, "run_times": {"this_property": ["r²SCAN single point with electric field gradients (9 atoms, 2,304 k-points): 2.1 min on 16 vCPUs (Intel Xeon).", "r²SCAN single point with electric field gradients on a coarser k-mesh as a check (9 atoms, 1,080 k-points): 1.8 min on 4 vCPUs (Intel Xeon).", "r²SCAN single point (9 atoms, 525 k-points): 18 s on 16 vCPUs (AMD EPYC).", "Together these used 45 vCPU-minutes."]}}